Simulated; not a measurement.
{"formula": "SrMgSi", "space_group": "Pnma", "property": "point defect", "of": {"defect": "Sr vacancy"}, "method": {"name": "HSE06 supercell at one k-point, with the atoms held where r²SCAN left them after a search in PBEsol, and corrected for its size", "program": "VASP 6.6.1, with our DFT code for the band gap and the permittivities, and pydefect 0.10.1 for the correction"}, "notes": ["Charges from +2 to −2 were calculated, in a supercell of 48 atoms whose images lie 11.5 Å apart. There, at one mean-value k-point, away from Γ, VASP relaxed 16 defect structures with PBEsol, and then, with r²SCAN, the best at each charge that the defect held. A relaxation stops, often at its first step in the second functional, once it is predicted to gain under 4 meV more in the first or 8 meV in the second, and that gain is counted. One that runs out of steps may have up to 50 meV left. The size correction (after Kumagai and Oba) uses a static permittivity of 24 to 30 by axis, from our DFT code's perturbation theory with r²SCAN. That functional gives this crystal a direct gap of only 0.27 eV, so the permittivity is a rough one, from a coarse k-mesh that avoids the points of high symmetry.", "At a charge of 0 or above, the vacancy's holes can bond the anions around it in many ways. So further starting structures brought those anions together, or moved one towards the empty site. The most promising new structures, if any, were also relaxed in r²SCAN, and count where it finds them clearly lower. A still lower one isn't ruled out.", "A shallow level's depth isn't the hybrid's own, since the model takes its mass and permittivity from the study in r²SCAN.", "The remaining notes are on the crystal's structure and ground state.", "A real form can lie above another if it is made at high pressure or temperature. DFT can also misrank two forms, as r²SCAN puts rutile above anatase, and hcp Co above bcc."], "caution": "Some of these results are doubtful; see the notes after them.", "values": {"host_band_gap_eV": 0.35, "stable_charges": [0, -1, -2], "transition_levels": [{"charges": "0/-1", "above_valence_band_eV": 0.0, "below_conduction_band_eV": 0.35, "kind": "shallow acceptor"}, {"charges": "-1/-2", "above_valence_band_eV": 0.03, "below_conduction_band_eV": 0.32, "kind": "shallow acceptor"}]}, "structure": {"cell": {"a": 7.82, "b": 4.597, "c": 8.476}, "sites": [["Sr", "4c", 0.0139, 0.25, 0.1843], ["Mg", "4c", 0.1427, 0.25, 0.5646], ["Si", "4c", 0.2824, 0.25, 0.8923]], "relaxed_in": "r²SCAN", "starting_structure": "a calculated one from the Materials Project"}, "ground_state": {"method": "r²SCAN", "program": "our DFT code", "energy_above_hull_meV_per_atom": 12, "magnetic_order": "none"}, "notes_on_the_results": {"notes": ["VASP then ran HSE06 on two of the defect's structures and on the perfect cell, with the atoms held. Those are the states that were stable in r²SCAN or might become so, and the hybrid hasn't tested any other charge. The valence-band top is the perfect cell's highest level, moved by r²SCAN's step from its k-point to the true top, and the gap of 0.4 eV is HSE06's by our DFT code.", "As the Fermi level rises through the gap, the defect's charge goes from 0 to −1, then −2. (0/−1) is shallow: no deeper state of its hole was found, and a hydrogen-like model with a calculated band mass of 0.37 free-electron masses binds it by under 0.01 eV. (−1/−2) is shallow: no deeper state of its hole was found, and a hydrogen-like model with a calculated band mass of 0.37 free-electron masses binds it by roughly 0.03 eV. No positive state was found to be stable in the gap.", "Counting from the valence-band top, the study from r²SCAN's energies, in the same gap, has (0/−1) shallow, under 0.01 eV from the valence-band top by a hydrogen-like model; (−1/−2) shallow, about 0.03 eV from the valence-band top by a hydrogen-like model.", "At a charge of −2, its 5 nearest Si (at first 3.25 to 3.33 Å away) move about 0.1 Å outwards, its 6 nearest Mg (at first 3.36 to 3.68 Å away) move about 0.15 Å inwards, and its 2 nearest Sr (at first 3.88 Å away) move about 0.2 Å inwards.", "In HSE06 some of the charge is in a band at a charge of −1, so that state is left out.", "These further numbers aren't settled. A state at a charge of −1 isn't counted, since some of the charge is in a band. If it is counted, then by HSE06's own states, at −1 and −2, (−1/−2) lies 0.06 eV above the valence-band top. The energy of so spread a hole depends on the cell. At its one k-point, the perfect crystal's highest filled level lies 0.29 eV below the valence-band top, and the hole gains up to 0.11 eV by exchange with itself.", "The remaining notes are on the crystal's structure and ground state.", "The crystal lies 12 meV per atom above another structure of this formula, one built by analogy with a form of BaMgSi, in space group P4/nmm.", "In r²SCAN, a gap as narrow as this crystal's is often half the real one, or less."], "on_the_method": {"known_error": "This sort of defect wasn't checked systematically, but donors' levels deeper than 0.1 eV were 0.3 eV from measured ones on average, and anion vacancies' 0.5 eV."}}, "run_times": {"this_property": ["Our DFT code, r²SCAN single point (12 atoms, 45 k-points): 5 s on 4 vCPUs (AMD EPYC).", "Our DFT code, HSE06 single point with band energies, 2 runs (12 atoms, 54 k-points, bands at 4 k-points): 80 to 91 s each on 16 vCPUs (Intel Xeon).", "Our DFT code, r²SCAN single point with band energies (12 atoms, 72 k-points, bands at 4 k-points): 7 s on 4 vCPUs (AMD EPYC).", "Our DFT code, r²SCAN DFPT permittivity and Born charges with their ground state (12 atoms, 45 k-points): 98 s on 16 vCPUs (Intel Xeon).", "Our DFT code, r²SCAN DFPT Γ-point phonons with their ground state (12 atoms, 45 k-points): 7.0 min on 16 vCPUs (Intel Xeon).", "pydefect, finite-size charge corrections, 16 runs: 1 to 3 s each on 4 vCPUs, summing to 37 s.", "Its runs, timed or not, include those on the perfect crystal, and the semilocal search for the defect's structures."]}}